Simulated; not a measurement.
{"formula": "Ti6Ni5Rh", "space_group": "C2/m", "property": "Bader charges", "method": {"name": "r²SCAN, with Bader's analysis of the density", "program": "our DFT code", "known_error": "In our tests on over 100 crystals, our DFT code's and VASP's mean charges of an element differed by 0.01 e in the median, and by about 0.3 e at most, in perchlorates, where our DFT code's match a calculation with all the electrons."}, "notes": ["Sites are numbered by element in the order of the structure's list, and are given only where an element's atoms differ by 0.05 e or more.", "A Bader charge is not an oxidation state: in a salt it's usually smaller, and in an alloy it also counts how the atoms share the space.", "Our own script averages the atoms' charges, and gives any maximum of the density on a bond between two like atoms of a non-metal or metalloid to those atoms.", "Electrons between the atoms, as in an electride, count as an atom's unless the density has a maximum there."], "caution": "The crystal's structure or ground state is in some doubt; see the notes after the results.", "values": {"mean_charges_e": {"Ti": 1.31, "Ni": -1.24, "Rh": -1.63}, "charges_of_unlike_sites_e": {"Ni1": -1.11, "Ni2": -1.3, "Ni3": -1.25}, "mean_basin_volumes_Å3": {"Ti": 10.1, "Ni": 16.3, "Rh": 20.4}}, "structure": {"cell": {"a": 13.391, "b": 5.649, "c": 4.518, "beta": 107.99}, "sites": [["Ti", "4g", 0, 0.2465, 0], ["Ti", "8j", 0.1729, 0.2486, 0.712], ["Ni", "2c", 0, 0, 0.5], ["Ni", "4i", 0.1608, 0, 0.2432], ["Ni", "4i", 0.3353, 0, 0.7585], ["Rh", "2d", 0, 0.5, 0.5]], "relaxed_in": "r²SCAN", "starting_structure": "a calculated one from the Alexandria database"}, "ground_state": {"method": "r²SCAN", "program": "our DFT code", "energy_above_hull_meV_per_atom": 46, "magnetic_order": "ferromagnetic", "kind_of_order_is_decided_in_this_method": false}, "notes_on_the_results": {"notes": ["The remaining notes are on the crystal's structure and ground state.", "The magnetic order is undecided, since the lowest states are too close to rank with confidence. DFT often gives a metal weak moments that the real one lacks, so this one's may not be real."]}, "run_times": {"this_property": ["Our DFT code, r²SCAN single point with Bader charges (12 atoms, 576 k-points, spin-polarised): 1.8 min on 16 vCPUs (AMD EPYC)."]}}